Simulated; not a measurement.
{"reaction": "Ge(OEt)4 + NH3 → Ge(NH2)(OEt)3 + EtOH", "what": "Exchange of OEt in tetraethoxygermane with NH3, in the gas", "ligands": {"OEt": "ethoxo", "NH2": "amido"}, "about": "Each species is calculated as one uncharged molecule in vacuum, in its lowest form found, whatever its form in a real solid, liquid or vapour. Molecules are chosen to fill series, and some have never been made.", "series": ["Exchange of OEt in M(OEt)4 with NH3, in the gas", "Exchange of X in GeX4 with NH3, in the gas", "Exchange of OEt in Ge(OEt)4 with a co-reactant, in the gas"], "method": {"program": "The DFT code, in Gaussian basis sets, with all electrons and scalar relativity (X2C).", "structures": "Shapes, conformers and spins were searched with the learned potential OrbMol-v2. The lowest few of each spin were then relaxed in PBE0-D3(BJ), which also gave the harmonic vibrations. That used x2c-TZVPPall on C and H, and the energies' basis on other atoms.", "energies": "Single points on those structures, each with a search for lower electronic states, in x2c-TZVPPall (quadruple zeta from K on) with added diffuse functions, and with no counterpoise correction. Open shells are unrestricted, and so is a singlet where that lowers it. Each species has the spin that is lowest in ωB97M-V, which is the main method. ωB97M(2) is a double hybrid.", "CCSD(T)": "On restricted Hartree–Fock orbitals, in x2c-TZVPPall, plus MP2's change on going to x2c-QZVPPall with added diffuse functions. Hf to Hg instead have cc-pwCVTZ-PP and cc-pwCVQZ-PP, with core potentials. The valence is correlated, with any shells just under it, and the rest is frozen. It isn't extrapolated to a complete basis.", "thermal_terms": "An ideal gas at 1 bar, of rigid rotors with PBE0-D3(BJ)'s unscaled harmonic vibrations. The entropy of modes under about 100 cm⁻¹ is damped by Grimme's formula. Only one conformer counts, so entropies and free energies of floppy molecules are rough. All the methods share these terms, and the spin–orbit shift.", "charges_and_bond_orders": "Intrinsic charges and spin populations come from the DFT code's own form of intrinsic atomic orbitals, and bond orders are Wiberg–Mayer indices in similar orbitals.", "spin_orbit_coupling": "Only degenerate radicals' first-order lowering is counted, from their PBE0 orbitals, or for a free atom from the DFT code's built-in PBE atom."}, "check_against_measurements": "This reaction counts as unchecked, as the check had too few cases like it. On 30 measured exchange enthalpies (nearly all the mean, per ligand, of replacing all of a centre's halides, methyls or hydrides with HF or water), ωB97M-V is off by a mean of 5 kJ/mol (11%), and passes the marks that were set beforehand.", "check_of_the_search": "Of 139 random reactions that were searched again, with 2.5 times the effort and other random starts, 0 of 263 species and 2 of 32 saddles came out over 4 kJ/mol lower. The largest fall in a barrier was 41 kJ/mol (13%). The reaction enthalpies moved by a mean of 0.1 kJ/mol (0.04%). That leaves out 1 whose repeat hadn't ended.", "products_less_reactants": {"enthalpy_at_298_K_kJ_per_mol": {"ωB97M-V": 27.2, "PBE0-D3(BJ)": 23.7, "r²SCAN-D4": 30.1, "ωB97M(2)": 29.1, "CCSD(T)": 28.8}, "agreement": "The 5 values agree on its sign. They span 6 kJ/mol, or 23% of ωB97M-V's.", "its_parts_kJ_per_mol": {"ωB97M-V electronic energy": 27.7, "spin–orbit shift": 0.0, "PBE0-D3(BJ) zero-point energy": 2.4, "heating to 298 K": -2.9}, "PBE0-D3(BJ)_entropy_at_298_K_J_per_mol_K": 36, "ωB97M-V_Gibbs_energy_at_1_bar_kJ_per_mol": {"298 K": 16, "500 K": 7, "700 K": -4}, "D3(BJ)_dispersion's_part_of_PBE0's_value_kJ_per_mol": 4.9}, "barrier": {"path": "One step, in the reactant's spin, in which one molecule of the co-reactant binds to the centre, and passes a hydrogen to the leaving ligand's donor atom. No other mechanism was searched, and one may be faster. Any complex of the two reactants isn't calculated here. Where a Lewis acid meets a base such as NH3 or H2O, the barrier from their complex can be higher by 100 kJ/mol or more.", "search": "It's the lowest found in 48 tries with the learned potential OrbMol-v2, refined in PBE0-D3(BJ). Only the potential's own saddle, which lies close by, was followed downhill to both sides.", "check_against_measurements": "This kind of step is unchecked, as the check had no such case. A check on 9 measured activation energies (of β-hydride elimination from alkyls of B, Al and Ga, and of the decay of SiH4, Si2H6 and GeH4) missed its marks, as only 5 gave a saddle in PBE0. With ωB97M-V added for such saddles, 9 of the same cases give one, and ωB97M-V is off by a mean of 10 kJ/mol (6.3%), and most on Si2H6, whose saddle lies under its products. Its changes between like molecules are 83% off, and too few are clear for a verdict.", "from_the_separate_reactants_to_the_saddle_without_tunnelling": {"enthalpy_at_298_K_kJ_per_mol": {"ωB97M-V": 72.5, "PBE0-D3(BJ)": 62.9, "r²SCAN-D4": 58.5, "ωB97M(2)": 75.7, "CCSD(T)": 77.5}, "agreement": "The 5 values agree on its sign. They span 19 kJ/mol, or 26% of ωB97M-V's.", "its_parts_kJ_per_mol": {"ωB97M-V electronic energy": 79.3, "spin–orbit shift": 0.0, "PBE0-D3(BJ) zero-point energy": -0.9, "heating to 298 K": -5.8}, "PBE0-D3(BJ)_entropy_at_298_K_J_per_mol_K": -161, "ωB97M-V_Gibbs_energy_at_1_bar_kJ_per_mol": {"298 K": 120, "500 K": 153, "700 K": 185}, "D3(BJ)_dispersion's_part_of_PBE0's_value_kJ_per_mol": -11.5}, "saddle_in_PBE0-D3(BJ)": {"imaginary_wavenumber_cm⁻¹": 1091, "breaking": [{"bond": "N–H", "length_Å": 1.242, "order": 0.47}, {"bond": "Ge–O", "length_Å": 2.065, "order": 0.37}], "forming": [{"bond": "O–H", "length_Å": 1.238, "order": 0.38}, {"bond": "Ge–N", "length_Å": 1.964, "order": 0.58}], "moving_hydrogen's_intrinsic_charge_e": 0.35, "centre's_intrinsic_charge_e": 1.56, "atoms_Å": "Ge 0.000 0.000 0.000; C -2.118 -1.441 -2.285; C -1.315 -2.172 -1.233; O -0.112 -1.502 -0.915; H -2.437 -0.463 -1.918; H -1.524 -1.288 -3.188; H -3.010 -2.013 -2.550; H -1.919 -2.323 -0.336; H -1.014 -3.156 -1.606; C -0.169 1.939 -2.786; C -0.115 2.433 -1.359; O -0.740 1.536 -0.453; H 0.266 2.680 -3.461; H -1.200 1.755 -3.094; H 0.398 1.012 -2.891; H 0.921 2.614 -1.064; H -0.665 3.373 -1.263; C 4.002 0.089 -0.866; C 2.693 -0.554 -0.475; O 1.684 0.423 -0.464; H 4.270 0.880 -0.162; H 3.923 0.533 -1.860; H 4.807 -0.649 -0.881; H 2.441 -1.359 -1.174; H 2.800 -1.020 0.519; C -2.935 1.497 2.015; C -2.963 0.353 1.025; O -1.761 -0.377 1.011; H -2.750 1.131 3.028; H -3.892 2.024 2.019; H -2.153 2.208 1.746; H -3.779 -0.338 1.269; H -3.152 0.742 0.021; N 0.349 -0.295 1.910; H -0.892 -0.353 1.893; H 0.806 0.493 2.350; H 0.866 -1.139 2.118"}}, "rates": {"method": "Transition-state theory for this one path, with no tunnelling or recrossing, for a free precursor molecule in 100 Pa of the co-reactant. It's capped where the step or its reverse would outrun the collisions of hard spheres 5 Å across. Where the two bind by over about 90 kJ/mol, most of the precursor can be held as their complex, and reacts more slowly than this. It's the forward rate alone, in the high-pressure limit, so a small molecule at a reactor's pressure can be far slower, and a surface far faster. The rates aren't checked against measurements, and an error of 10 kJ/mol changes one 8-fold at 300 °C. The methods share their entropies, whose error can be tenfold too, and isn't in the spread.", "200 °C": {"log10_of_the_rate_per_s": {"ωB97M-V": -6.4, "PBE0-D3(BJ)": -5.3, "r²SCAN-D4": -4.9, "ωB97M(2)": -6.8, "CCSD(T)": -7.0}, "spread_across_methods_in_powers_of_ten": 2.1, "in_ωB97M-V": {"set_by": "the saddle", "ΔH_kJ_per_mol": 73, "log10_of_the_prefactor_of_exp(−ΔH/RT)_per_s": 1.6}}, "300 °C": {"log10_of_the_rate_per_s": {"ωB97M-V": -4.9, "PBE0-D3(BJ)": -4.0, "r²SCAN-D4": -3.6, "ωB97M(2)": -5.2, "CCSD(T)": -5.4}, "spread_across_methods_in_powers_of_ten": 1.7, "in_ωB97M-V": {"set_by": "the saddle", "ΔH_kJ_per_mol": 74, "log10_of_the_prefactor_of_exp(−ΔH/RT)_per_s": 1.8}}, "400 °C": {"log10_of_the_rate_per_s": {"ωB97M-V": -3.8, "PBE0-D3(BJ)": -3.1, "r²SCAN-D4": -2.8, "ωB97M(2)": -4.1, "CCSD(T)": -4.2}, "spread_across_methods_in_powers_of_ten": 1.5, "in_ωB97M-V": {"set_by": "the saddle", "ΔH_kJ_per_mol": 74, "log10_of_the_prefactor_of_exp(−ΔH/RT)_per_s": 1.9}}}, "species": [{"species": "Ge(OEt)4", "name": "tetraethoxygermane", "formula": "C8H20GeO4", "spin": "singlet", "starts_relaxed": {"by the learned potential": 68, "by DFT, until clearly higher": 2}, "in_PBE0-D3(BJ)": {"bonds_to_the_centre": [{"ligand": "OEt", "count": 4, "distances_Å": {"Ge–O": 1.752}, "bond_order": 0.78, "relaxed_force_constant_N_per_m": 402, "ligand's_intrinsic_charge_e": -0.41}], "angles_degrees": {"O–Ge–O": [106, 117]}, "centre's_charge_e": {"intrinsic": 1.63, "Bader": 2.48}, "dipole_moment_D": 0.06, "highest_filled_level_eV": -7.91, "orbital_gap_eV": 7.76, "zero_point_energy_kJ_per_mol": 744.1, "entropy_at_298_K_J_per_mol_K": 571, "strongest_harmonic_infrared_bands_[cm⁻¹,km/mol]": [[666, 173], [1100, 391], [1130, 527], [3042, 233], [3123, 145]], "atoms_Å": "Ge 0.000 0.000 0.000; C -1.976 -2.227 -1.523; C -0.792 -2.561 -0.645; O 0.233 -1.580 -0.719; H -2.458 -1.302 -1.198; H -1.663 -2.101 -2.561; H -2.718 -3.028 -1.479; H -1.113 -2.692 0.393; H -0.330 -3.497 -0.969; C -0.188 0.978 -3.213; C -0.391 1.858 -2.001; O -0.959 1.151 -0.907; H 0.204 1.566 -4.046; H -1.131 0.524 -3.521; H 0.523 0.175 -3.001; H 0.556 2.318 -1.701; H -1.093 2.664 -2.229; C 2.676 -0.603 1.888; C 2.718 -0.104 0.463; O 1.597 0.705 0.136; H 1.815 -1.256 2.051; H 2.607 0.232 2.587; H 3.579 -1.174 2.116; H 3.595 0.530 0.307; H 2.788 -0.946 -0.233; C -0.611 1.785 2.774; C -1.557 0.796 2.132; O -0.873 -0.273 1.493; H 0.037 1.286 3.495; H -1.174 2.564 3.293; H 0.020 2.267 2.024; H -2.192 0.329 2.890; H -2.212 1.304 1.418"}}, {"species": "NH3", "name": "ammonia", "formula": "H3N", "smiles": "N", "spin": "singlet"}, {"species": "Ge(NH2)(OEt)3", "name": "aminotriethoxygermane", "formula": "C6H17GeNO3", "spin": "singlet", "starts_relaxed": {"by the learned potential": 52, "by DFT, until clearly higher": 3}, "in_PBE0-D3(BJ)": {"bonds_to_the_centre": [{"ligand": "NH2", "count": 1, "distances_Å": {"Ge–N": 1.806}, "bond_order": 0.9, "relaxed_force_constant_N_per_m": 346, "ligand's_intrinsic_charge_e": -0.31}, {"ligand": "OEt", "count": 3, "distances_Å": {"Ge–O": 1.757}, "bond_order": 0.78, "relaxed_force_constant_N_per_m": 392, "ligand's_intrinsic_charge_e": -0.42}], "angles_degrees": {"N–Ge–O": [103, 111, 115], "O–Ge–O": [104, 110, 114]}, "centre's_charge_e": {"intrinsic": 1.58, "Bader": 2.42}, "dipole_moment_D": 0.51, "highest_filled_level_eV": -7.61, "orbital_gap_eV": 7.31, "zero_point_energy_kJ_per_mol": 626.7, "entropy_at_298_K_J_per_mol_K": 530, "strongest_harmonic_infrared_bands_[cm⁻¹,km/mol]": [[560, 119], [647, 205], [1101, 207], [1130, 329], [3036, 150]], "atoms_Å": "Ge 0.000 0.000 0.000; N -0.531 -1.587 -0.681; H 0.103 -2.350 -0.495; H -0.710 -1.535 -1.674; C -1.014 3.353 -0.107; C -0.263 2.518 -1.119; O -0.686 1.165 -1.121; H -2.089 3.308 -0.294; H -0.696 4.396 -0.165; H -0.832 2.996 0.909; H -0.443 2.897 -2.128; H 0.816 2.579 -0.939; C 2.355 1.984 1.669; C 2.407 0.516 1.317; O 1.738 0.230 0.098; H 2.940 2.179 2.571; H 1.327 2.299 1.861; H 2.763 2.590 0.858; H 3.443 0.198 1.172; H 1.987 -0.078 2.135; C -2.958 0.573 1.652; C -1.818 -0.332 2.059; O -0.553 0.178 1.663; H -3.021 0.660 0.565; H -2.826 1.573 2.067; H -3.906 0.170 2.016; H -1.777 -0.426 3.147; H -1.969 -1.335 1.646"}}, {"species": "EtOH", "name": "ethanol", "formula": "C2H6O", "smiles": "CCO", "spin": "singlet"}], "run_times": ["search over shapes, conformers and spins, with the learned potential OrbMol-v2, 4 runs (4 to 33 atoms): 11 to 513 s each on 4 vCPUs (AMD EPYC).", "PBE0-D3(BJ) relaxations and vibrations, in the DFT code, 2 runs (28 to 33 atoms): 249 to 287 s each on 16 vCPUs (AMD EPYC).", "single points in four functionals, with PBE0's charges and bond orders, in the DFT code, 3 runs (28 to 37 atoms): 74 to 176 s each on 16 vCPUs (AMD EPYC).", "PBE0-D3(BJ) relaxations and vibrations, in the DFT code, 2 runs (4 to 9 atoms): 7 to 13 s each on 4 vCPUs (AMD EPYC).", "single points in four functionals, with PBE0's charges and bond orders, in the DFT code, 2 runs (4 to 9 atoms): 15 to 28 s each on 4 vCPUs (AMD EPYC).", "CCSD(T) in a triple-zeta basis, and MP2 in a quadruple-zeta one, in the DFT code, 3 runs (28 to 37 atoms): 42 to 73 s each on one H200.", "CCSD(T) in a triple-zeta basis, and MP2 in a quadruple-zeta one, in the DFT code (4 atoms): 3 s on 4 vCPUs (AMD EPYC).", "CCSD(T) in a triple-zeta basis, and MP2 in a quadruple-zeta one, in the DFT code (9 atoms): 7 s on 8 vCPUs (AMD EPYC).", "search for the saddle point, with the learned potential OrbMol-v2 (37 atoms): 1,252 s on 4 vCPUs (AMD EPYC).", "PBE0-D3(BJ) saddle search and vibrations, in the DFT code (37 atoms): 190 s on 16 vCPUs (AMD EPYC)."]}